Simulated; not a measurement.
{"series": "Exchange of hydroxide, oxide or water for H₄SiO₄, to give M(IV) with 1 × silicate, at a net charge of −2", "what_changes": "the element M", "about": "These values are gathered from the members' own records, and the series may have further members that aren't given here. A pair of members is compared in the methods that have both. The methods disagree on it if two put it in opposite orders, each by more than any stated margin, and it's otherwise too close to tell if one is within that margin. Signs are counted likewise. A percentage is null where the mean size is within the margin. Agreement between methods doesn't show that they're right.", "quantities": [{"quantity": "log₁₀ K of exchange, with 12 outer waters", "methods_and_checks": ["Single points in def2-TZVPD and SMD water, with any CCSD(T) in a local approximation (DLPNO) and near its basis limit, on B3LYP-D4's structures and vibrations of the lowest forms that a learned potential proposed, at 25 °C. Any CCSD(T) has ωB97M-V's outer waters. All methods share their arrangements, which scatter by about 6 kJ/mol a solute, so small differences between members may be chance. We found too few measured constants of this sort to check it. As a rough guide, this is the check of our binding constants. Against 553 binding constants that were measured, or follow from measured constants, ωB97M-V's values with 12 outer waters were 2.5 powers of ten off on average (50% of their mean size), with a mean error of +1.8.", {"for": ["Ti"], "about": "The local approximation can err more for a metal's oxo ions than for other species. On seven such reactions it was within 0.04 eV of canonical CCSD(T) for four, and off by 1.0, 2.2 and 2.3 powers of ten for the rest, the last being for HMnO₄'s pKa with no outer waters, which it puts at −2.0 against the canonical −4.3 (about 50% off)."}], "members": [{"member": "Si", "note": "[SiO₂(OH)₂]²⁻ + H₄SiO₄ ⇌ [SiO(H₂SiO₄)(OH)₂]²⁻ + H₂O.", "ωB97M-V": 2.6, "PBE0-D3(BJ)": 2.1, "r²SCAN-D4": 0.5, "CCSD(T)": 2.9}, {"member": "Ti", "note": "[TiO(OH)₄]²⁻ + H₄SiO₄ ⇌ [Ti(H₃SiO₄)(OH)₅]²⁻.", "ωB97M-V": 3.8, "PBE0-D3(BJ)": 3.2, "r²SCAN-D4": 3.7}, {"member": "Ge", "note": "[Ge(OH)₆]²⁻ + H₄SiO₄ ⇌ [Ge(H₂SiO₄)(OH)₄]²⁻ + 2 H₂O.", "ωB97M-V": 2.2, "PBE0-D3(BJ)": 3.2, "CCSD(T)": 5.0}, {"member": "Sn", "note": "[Sn(OH)₆]²⁻ + H₄SiO₄ ⇌ [Sn(H₃SiO₄)(OH)₅]²⁻ + H₂O.", "ωB97M-V": 4.7, "PBE0-D3(BJ)": 4.9, "r²SCAN-D4": 3.6, "CCSD(T)": 4.5}, {"member": "Hf", "note": "[Hf(OH)₆]²⁻ + H₄SiO₄ ⇌ [Hf(H₃SiO₄)(OH)₅]²⁻ + H₂O. Its record lists a doubt.", "ωB97M-V": 5.2, "PBE0-D3(BJ)": 5.4, "r²SCAN-D4": 4.3, "CCSD(T)": 5.2}]}, {"quantity": "log₁₀ K of exchange, with no outer waters", "methods_and_checks": ["Single points in def2-TZVPD and SMD water, with any CCSD(T) in a local approximation (DLPNO) and near its basis limit, on B3LYP-D4's structures and vibrations of the lowest forms that a learned potential proposed, at 25 °C. Each species' form was chosen by ωB97M-V, allowing for outer waters, and so needn't be its lowest without them, or in another method. We found too few measured constants of this sort to check it. As a rough guide, this is the check of our binding constants. Against 553 binding constants that were measured, or follow from measured constants, ωB97M-V's values with no outer waters were 9.3 powers of ten off on average (185% of their mean size), with a mean error of +9.3.", {"for": ["Ti"], "about": "The local approximation can err more for a metal's oxo ions than for other species. On seven such reactions it was within 0.04 eV of canonical CCSD(T) for four, and off by 1.0, 2.2 and 2.3 powers of ten for the rest, the last being for HMnO₄'s pKa with no outer waters, which it puts at −2.0 against the canonical −4.3 (about 50% off)."}], "members": [{"member": "Si", "note": "[SiO₂(OH)₂]²⁻ + H₄SiO₄ ⇌ [SiO(H₂SiO₄)(OH)₂]²⁻ + H₂O.", "ωB97M-V": 10.2, "PBE0-D3(BJ)": 10.6, "r²SCAN-D4": 10.7, "LC-ωPBE-D3(BJ)": 10.5, "CCSD(T)": 10.4}, {"member": "Ti", "note": "[TiO(OH)₄]²⁻ + H₄SiO₄ ⇌ [Ti(H₃SiO₄)(OH)₅]²⁻.", "ωB97M-V": 3.5, "PBE0-D3(BJ)": 3.6, "r²SCAN-D4": 5.2, "LC-ωPBE-D3(BJ)": 2.4}, {"member": "Ge", "note": "[Ge(OH)₆]²⁻ + H₄SiO₄ ⇌ [Ge(H₂SiO₄)(OH)₄]²⁻ + 2 H₂O.", "ωB97M-V": 6.4, "PBE0-D3(BJ)": 7.5, "r²SCAN-D4": 6.3, "LC-ωPBE-D3(BJ)": 7.6, "CCSD(T)": 9.2}, {"member": "Sn", "note": "[Sn(OH)₆]²⁻ + H₄SiO₄ ⇌ [Sn(H₃SiO₄)(OH)₅]²⁻ + H₂O.", "ωB97M-V": 6.1, "PBE0-D3(BJ)": 6.5, "r²SCAN-D4": 6.7, "LC-ωPBE-D3(BJ)": 6.3, "CCSD(T)": 5.9}, {"member": "Hf", "note": "[Hf(OH)₆]²⁻ + H₄SiO₄ ⇌ [Hf(H₃SiO₄)(OH)₅]²⁻ + H₂O. Its record lists a doubt.", "ωB97M-V": 8.5, "PBE0-D3(BJ)": 9.1, "r²SCAN-D4": 9.2, "LC-ωPBE-D3(BJ)": 8.7, "CCSD(T)": 8.6}]}, {"quantity": "the product's shortest bond from the centre to that ligand, in Å", "methods_and_checks": ["B3LYP-D4 in C-PCM water, with no outer waters. Each species' form was chosen by ωB97M-V, allowing for outer waters, and so needn't be its lowest without them, or in another method."], "members": [{"member": "Si", "note": "In [SiO(H₂SiO₄)(OH)₂]²⁻.", "B3LYP-D4": 1.672}, {"member": "Ti", "note": "In [Ti(H₃SiO₄)(OH)₅]²⁻.", "B3LYP-D4": 1.979}, {"member": "Ge", "note": "In [Ge(H₂SiO₄)(OH)₄]²⁻.", "B3LYP-D4": 1.902}, {"member": "Sn", "note": "In [Sn(H₃SiO₄)(OH)₅]²⁻.", "B3LYP-D4": 2.105}, {"member": "Hf", "note": "In [Hf(H₃SiO₄)(OH)₅]²⁻.", "B3LYP-D4": 2.126}]}]}